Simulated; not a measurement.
{"formula": "Y7SbAs5", "space_group": "Cmcm", "property": "electric field gradients and quadrupole couplings", "method": {"name": "r²SCAN+rVV10", "program": "dft", "known_error": "In our tests on 74 crystals, 83 quadrupole couplings of various elements lay typically 10% from the measured ones, and within 25% four times in five, though small ones can be far off."}, "notes": ["The gradients are for atoms at rest. Vzz is the tensor's principal value of largest size. A coupling is the size of eQVzz/h, for the isotope's tabulated quadrupole moment Q (Stone, IAEA, INDC(NDS)-0833, 2021). A site's number counts its element's sites in the structure's order.", "Spin–orbit coupling is left out, which can move the gradients at and beside Sb. In our tests it moved some heavy elements' by next to nothing, and Bi's in Bi₂Se₃ by over half."], "caution": "Some of these results are doubtful; see the notes after them.", "values": {"sites": {"Y1": {"Vzz_1e21_V_per_m2": -3.97, "asymmetry": 0.82}, "Y2": {"Vzz_1e21_V_per_m2": 6.53, "asymmetry": 0.01}, "Y3": {"Vzz_1e21_V_per_m2": -2.47, "asymmetry": 0.13}, "Y4": {"Vzz_1e21_V_per_m2": -0.39, "asymmetry": 0.64}, "Sb": {"Vzz_1e21_V_per_m2": -10.3, "asymmetry": 0.96, "isotope": "121Sb", "quadrupole_coupling_size_MHz": 135, "highest_NQR_line_MHz": 36.0}, "As1": {"Vzz_1e21_V_per_m2": -2.05, "asymmetry": 0.2, "Vzz_axis": "towards a neighbouring Y", "isotope": "75As", "quadrupole_coupling_size_MHz": 15.4, "highest_NQR_line_MHz": 7.77}, "As2": {"Vzz_1e21_V_per_m2": -2.02, "asymmetry": 0.52, "Vzz_axis": "at 31° to its shortest bond (to Y)", "isotope": "75As", "quadrupole_coupling_size_MHz": 15.2, "highest_NQR_line_MHz": 7.94}, "As3": {"Vzz_1e21_V_per_m2": -1.08, "asymmetry": 0.86, "Vzz_axis": "at 16° to its shortest bond (to Y)", "isotope": "75As", "quadrupole_coupling_size_MHz": 8.13, "highest_NQR_line_MHz": 4.54}}}, "structure": {"cell": {"a": 4.127, "b": 13.472, "c": 24.233}, "sites": [["Y", "4c", 0, 0.4701, 0.25], ["Y", "8f", 0, 0.0902, 0.6054], ["Y", "8f", 0, 0.176, 0.1754], ["Y", "8f", 0, 0.3634, 0.5349], ["Sb", "4c", 0, 0.7998, 0.25], ["As", "4a", 0, 0, 0], ["As", "8f", 0, 0.2724, 0.0735], ["As", "8f", 0, 0.4563, 0.6424]], "relaxed_in": "r²SCAN+rVV10", "starting_structure": "a calculated one from the Alexandria database"}, "ground_state": {"method": "r²SCAN+rVV10", "program": "dft", "energy_above_hull_meV_per_atom": 7, "magnetic_order": "none"}, "notes_on_the_results": {"notes": ["By Löwdin's projections, As1's p orbital along the axis of Vzz holds 1.35 electrons, and the two across it 1.34 each on average; As2's p orbital along the axis of Vzz holds 1.36 electrons, and the two across it 1.35 each on average; As3's p orbital along the axis of Vzz holds 1.35 electrons, and the two across it 1.35 each on average. These counts move charge from anions to cations, so they compare only between sites with like neighbours, and to about 0.03 electron. In our tests an imbalance of under 0.2 electron followed the gradient poorly.", "At Y1, Y2, Y3, Y4 and Sb, a coarser mesh of k-points may change the gradient by up to a quarter, or by 0.04 × 10²¹ V/m² where it is small.", "Where the asymmetry is near 1, Vzz's sign and axis say little."]}, "run_times": {"this_property": ["r²SCAN+rVV10 single point with electric field gradients, 2 runs (26 atoms): 45 s (80 k-points) and 64 s (216 k-points) on 16 vCPUs (Intel Xeon).", "r²SCAN+rVV10 single point (26 atoms, 160 k-points): 79 s on 16 vCPUs (Intel Xeon).", "Together these used 50 vCPU-minutes."]}}